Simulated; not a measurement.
{"formula": "LaIrSi", "space_group": "P6_3/mmc", "property": "electric field gradients and quadrupole couplings", "method": {"name": "r²SCAN", "program": "dft", "known_error": "These runs use's own PAW data, which differ from the ground state's."}, "notes": ["The gradients are for atoms at rest. Vzz is the tensor's principal value of largest size. A coupling is the size of eQVzz/h, for the isotope's tabulated quadrupole moment Q (Stone, IAEA, INDC(NDS)-0833, 2021).", "Spin–orbit coupling is left out, which can move the gradients at and beside Ir. In our tests it moved some heavy elements' by next to nothing, and Bi's in Bi₂Se₃ by over half."], "caution": "Some of these results are doubtful; see the notes after them.", "values": {"sites": {"La": {"Vzz_1e21_V_per_m2": -15.3, "asymmetry": 0.0, "isotope": "139La", "quadrupole_coupling_size_MHz": 76.2, "highest_NQR_line_MHz": 16.3}, "Ir": {"Vzz_1e21_V_per_m2": 21.9, "asymmetry": 0.0, "Vzz_axis": "along c", "isotope": "191Ir", "quadrupole_coupling_size_MHz": 432, "highest_NQR_line_MHz": 216}, "Si": {"Vzz_1e21_V_per_m2": 3.91, "asymmetry": 0.0}}}, "structure": {"cell": {"a": 4.129, "c": 8.893}, "sites": [["La", "2a", 0, 0, 0], ["Ir", "2c", "1/3", "2/3", 0.25], ["Si", "2d", "1/3", "2/3", 0.75]], "relaxed_in": "r²SCAN", "starting_structure": "a calculated one from the Alexandria database"}, "ground_state": {"method": "r²SCAN", "program": "dft", "energy_above_hull_meV_per_atom": 83, "magnetic_order": "none"}, "notes_on_the_results": {"notes": ["By Löwdin's projections in the DFT code, Ir's d orbitals hold 8.10 electrons, and dxy + dx²−y² − (dxz + dyz)/2 − dz² is −0.10, with z along the axis of Vzz. These counts move charge from anions to cations, so they compare only between sites with like neighbours, and to about 0.03 electron. A positive imbalance makes Vzz more positive, but uneven p orbitals, which aren't counted, often outweigh it.", "The gradient at Ir is less sure than the known error says.", "At La and Si, a coarser mesh of k-points may change the gradient by up to a quarter, or by 0.04 × 10²¹ V/m² where it is small.", "The remaining notes are on the crystal's structure and ground state.", "The crystal lies 83 meV per atom above another structure of this formula, a measured one (COD 2107015) in space group P2_13."]}, "run_times": {"this_property": ["r²SCAN single point with electric field gradients (6 atoms, 3,600 k-points): 90 s on 4 vCPUs (Intel Xeon).", "r²SCAN single point with electric field gradients on a coarser k-mesh as a check (6 atoms, 1,792 k-points): 24 s on 4 vCPUs (Intel Xeon).", "r²SCAN single point (6 atoms, 864 k-points): 18 s on 4 vCPUs (Intel Xeon).", "Together these used 8.8 vCPU-minutes."]}}